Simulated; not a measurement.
{"formula": "CsH3P2O6", "space_group": "P-1", "property": "relaxed structure and formation energy", "method": {"name": "r²SCAN", "program": "dft", "known_error": "On oxides and halides in our tests, it missed measured formation enthalpies by 0.07 eV per atom and volumes by 1% on average. Its competing phases and elements may have used one too. Put on one zero, their energies agreed within 0.13 meV per atom in nine of ten, but about one magnetic run in fifty ended in another state."}, "notes": ["The hull is built from a list of measured and predicted phases of these elements, in the same method. Most of those were relaxed by a learned potential and then loosely by DFT, which in a few left the potential's cell as it was.", "The formation energy leaves out zero-point energy, which matters with so much hydrogen.", "A label such as H1 counts that element's sites, in the structure's order.", "The formation energy is relative to bcc Cs, H₂ molecules, black P (measured enthalpies usually start from red P or else from white P, which lies higher) and O₂ molecules.", "Our list of phases has no other structure of this formula, so none was compared.", "The gap in r²SCAN is typically 20 to 30% too narrow, by our tests."], "values": {"formation_energy_eV_per_atom": -1.815, "energy_above_hull_meV_per_atom": 38, "cohesive_energy_eV_per_atom": 4.44, "band_gap_eV": 6.37, "gap_is_direct": false, "least_direct_gap_eV": 6.44, "density_g_per_cm3": 2.84, "volume_Å3_per_atom": 14.32, "magnetic_order": "none", "dimensions_of_bonding": 3, "is_polar": false, "nearest_neighbours_Å": {"H–O": 1.01, "P–O": 1.5, "Cs–O": 3.24}, "neighbours": {"Cs": "10 O at 3.24 to 3.55 Å [1 more O at 4.02 Å]", "H1": "1 O at 1.01 Å, facing 1 O at 1.57 Å (O–H···O 177°)", "H2": "1 O at 1.05 Å, facing 1 O at 1.43 Å (O–H···O 175°)", "H3": "2 O at 1.08 and 1.36 Å (179° apart)", "P1 and P2": "3 O at 1.50 to 1.58 Å and 1 P at 2.18 to 2.19 Å", "O1": "1 P at 1.50 Å and 2 Cs at 3.24 and 3.25 Å", "O2 and O4": "1 H at 1.01 to 1.08 Å, 1 P at 1.55 to 1.58 Å and 1 Cs at 3.25 to 3.37 Å", "O3 and O5": "1 H at 1.36 to 1.43 Å, 1 P at 1.51 to 1.52 Å and 2 Cs at 3.29 to 3.33 Å", "O6": "1 H at 1.05 Å, 1 P at 1.56 Å and 2 Cs at 3.35 and 3.55 Å"}, "lowest_mixture_of_other_formulas": [{"formula": "Cs(H3PO4)(H2PO4)", "space_group": "P2_1/c", "share_of_atoms": 0.789, "formation_energy_eV_per_atom": -1.805, "structure_is_from": "the Materials Project"}, {"formula": "CsPO3", "space_group": "P2_1/c", "share_of_atoms": 0.165, "formation_energy_eV_per_atom": -2.452, "structure_is_from": "the Materials Project"}, {"formula": "P15H", "space_group": "P-1", "share_of_atoms": 0.035, "formation_energy_eV_per_atom": -0.017, "structure_is_by_analogy": true}, {"formula": "CsHP2O6", "space_group": "P-1", "share_of_atoms": 0.011, "formation_energy_eV_per_atom": -2.183, "structure_is_by_analogy": true}], "energy_above_that_mixture_meV_per_atom": 38}, "structure": {"cell": {"a": 7.468, "b": 7.588, "c": 7.822, "alpha": 88.66, "beta": 64.75, "gamma": 61.62}, "sites": [["Cs", "2i", 0.0403, 0.3026, 0.2704], ["H", "2i", 0.0901, 0.7945, 0.2584], ["H", "2i", 0.3841, 0.2107, 0.8257], ["H", "2i", 0.4585, 0.7097, 0.6775], ["P", "2i", 0.3482, 0.0323, 0.6356], ["P", "2i", 0.4552, 0.5712, 0.1435], ["O", "2i", 0.1384, 0.2105, 0.6382], ["O", "2i", 0.2398, 0.7944, 0.1977], ["O", "2i", 0.3446, 0.41, 0.876], ["O", "2i", 0.3353, 0.8346, 0.6458], ["O", "2i", 0.3828, 0.4503, 0.2873], ["O", "2i", 0.4002, 0.0672, 0.8009]], "relaxed_in": "r²SCAN", "before_relaxation": {"source": "a calculated one from the Materials Project", "space_group": "P-1", "cell": {"a": 7.493, "b": 7.705, "c": 7.977, "alpha": 87.72, "beta": 64.76, "gamma": 61.34}, "sites": [["Cs", "2i", 0.0388, 0.2954, 0.2639], ["H", "2i", 0.0757, 0.7962, 0.2567], ["H", "2i", 0.3913, 0.1977, 0.815], ["H", "2i", 0.4942, 0.675, 0.6807], ["P", "2i", 0.3529, 0.0201, 0.6332], ["P", "2i", 0.4526, 0.5776, 0.1394], ["O", "2i", 0.136, 0.2008, 0.6422], ["O", "2i", 0.2348, 0.7924, 0.187], ["O", "2i", 0.347, 0.4059, 0.877], ["O", "2i", 0.3499, 0.8222, 0.6432], ["O", "2i", 0.3733, 0.4605, 0.2902], ["O", "2i", 0.4076, 0.0579, 0.7954]]}}, "notes_on_the_results": {"notes": ["DFT reaches this structure both by itself and after a learned potential has taken the relaxation's first steps. No distortion of lower symmetry was looked for, except any that an order of spins or orbitals brings, so the crystal may be unstable against one.", "No moments survive from a start with parallel spins.", "The band gap is indirect, from the zone-boundary point k = (0, 0.5, 0) to Γ. The least direct gap lies at Γ. Here k is in the reciprocal axes of the conventional cell."]}, "run_times": {"relaxation_and_ground_state": ["The learned potential PET-MAD, first guess at the structure, which DFT may not use (24 atoms): 15 s on 4 vCPUs (Intel Xeon).", "r²SCAN single point, 3 runs (24 atoms): from 8 s (3×3×3 k-mesh, spin-polarised) to 12 s (5×5×5 k-mesh) on 16 vCPUs (AMD EPYC), summing to 28 s.", "r²SCAN relaxation, 3 runs (24 atoms, 3×3×3 k-mesh): from 11 s (8 steps) to 15 s (13 steps) on 16 vCPUs (AMD EPYC), summing to 38 s.", "r²SCAN single point with band energies, 2 runs (24 atoms, 3×3×3 k-mesh): 8 s (bands at 21 k-points) and 17 s (bands at 125 k-points) on 16 vCPUs (AMD EPYC).", "Together these used 25 vCPU-minutes."]}}